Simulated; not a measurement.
{"material": "RhSi on AlGaAs₂(001)", "family": "semiconductors under one contact", "design": {"semiconductor": "AlGaAs2", "face": "(001)", "contact": "RhSi"}, "name": "RhSi on AlGaAs₂(001)", "semiconductor": "AlGaAs2", "semiconductor_face": "(001)", "contact": "RhSi", "contact_structure": "FeSi type", "contact_space_group": "P2_13", "spin": "none, so any magnetic order is left out", "terminating_element": null, "segregated_element": null, "method": "Periodic cells of alternating semiconductor and contact, each with two interfaces and its own orientation of the contact, which takes the strain. The learned potential PET-MAD chose each cell's endings and arrangement. Our DFT code then relaxed all but the semiconductor's middle in r²SCAN (PAW, 480 eV). A barrier joins r²SCAN's Fermi level to the bulk's HSE06 band edges through the electrostatic potential in that middle, with spin–orbit coupling in the valence edge. It and the interface energy are means of the cell's two interfaces. The interface energy is against the bulk semiconductor and the strained contact, whose strain energy is the learned potential's, at the chemical potentials given, which are in the middle of any range that is left free, and against the pure element for any added atoms. That with no reservoir has each cell at the potentials that favour it least, of those that the two crystals allow with the difference between the two mixed elements held as given. A relaxation has settled once its forces are under 0.12 eV/Å and the next step promises under 0.03 eV, or once they are under 0.35 eV/Å and two steps have gained under 0.03 eV.", "check_against_measurements": {"summary": "The calculated electron barriers were compared with 84 published values, for cleanly laid metals and a few silicides on 16 semiconductors, and their difference between two semiconductors under one contact was 0.42 eV off (root mean square), or 0.38 eV without two partly finished cases. Diamond, SiC, GaN and ZnO were then set aside, as their barriers had been 0.6 to 1.2 eV off in separate checks of changing the contact, and on the other eleven it was 0.30 eV off, against 0.58 eV for predicting none, with barriers that were 0.16 eV too low on average, and nearly 0.4 eV on ZnS, ZnTe and CdTe. The difference between two contacts on one III–V crystal was worse than predicting none, and so was that between two nitrides or other such compounds on Si or Ge. On Ge, counting a later comparison, six of the seven contacts that were calculated under 0.35 eV measure 0.49 to 0.60. The ordered alloys, InAs, GaSb, AlSb, AlP, BP, BAs, BeTe, CdSe, the polar faces of CdS, compound contacts on any of these but Si and Ge, hole barriers, interface energies and the effect of changing the face are unchecked.", "properties": {"electron barrier": {"bar": "missed, with an error in a change of 0.42 eV, against a bar of 0.40 and 1.50 for predicting no change, once two partly finished cases are counted", "least_change_taken_as_resolved": "0.45 eV"}}, "failed": {"a barrier's change between two contacts on one III–V crystal": "an error in a change of 0.22 eV, against a bar of 0.40 and 0.17 for predicting no change", "a barrier's change between two nitrides or other such compounds on Si or Ge": "an error in a change of 0.36 eV, against a bar of 0.40 and 0.26 for predicting no change"}}, "notes": ["arsenic's chemical potential is against its layers as r²SCAN relaxed them, which lie much further apart than in grey arsenic", "every interface is clean and at 0 K; the search lets the outer 3 to 4 Å of each crystal mix, which for a reactive metal can take up most or all of the contact, as that may be only 11 Å thick", "the search is short and can miss the lowest arrangement, and the barriers have no image lowering or band bending", "the k-mesh is shifted to leave out the zone's centre, so states at a band's very edge aren't sampled; a negative barrier means that the Fermi level lies in the band, and its size is rough", "VASP supplied the band edges' small steps from the k-mesh to the true extrema, and the spin–orbit shift", "the two mixed elements' chemical potentials differ as the energies of formation of AlAs and GaAs do, or as nearly as the contact allows", "AlGaAs₂ is an ordered crystal, which stands for the alloy with equal parts", "a parent compound's calculated gap is 0.2 to 0.4 eV too narrow, so this crystal's is probably narrower than the real alloy's"], "caution": "Some of these results are doubtful; see the notes after them.", "electron_barrier_eV": 0.88, "hole_barrier_eV": 0.86, "hse06_band_gap_eV": 1.74, "interface_energy_J_per_m2": 1.26, "interface_energy_with_no_reservoir_J_per_m2": 1.93, "values_are": "means over the cells", "cells_without_a_result": 0, "barrier_standard_error_eV": 0.07, "barrier_standard_error_is": "from the 0.14 eV by which such a contact's cells usually scatter", "chemical_potentials_against_the_elements_eV": {"Al": -0.79, "Ga": -0.45, "As": -0.45, "Rh": -0.81, "Si": -0.81}, "cells": [{"contact_face": "(110)", "contact_strains_percent": [5.0, -1.0], "area_angstrom2": 96.7, "formula": "Al25As42Ga24Rh59Si51", "electron_barrier_eV": 0.98, "hole_barrier_eV": 0.76, "interface_energy_J_per_m2": 1.22, "rough_electron_barriers_at_the_semiconductors_upper_and_lower_faces_from_the_field_in_its_middle_eV": [0.92, 1.03], "depth_of_the_deepest_atom_whose_bonding_differs_from_the_bulks_angstrom": 4.1, "k_mesh": [4, 2, 1], "largest_force_eV_per_angstrom": 0.096, "relaxation_settled": true, "thickest_mixed_layer_angstrom": 1.0, "contact_atoms": 110, "contact_atoms_over_3.6_angstrom_from_the_semiconductors": 72, "structure_from_the_learned_potential": {"lattice_angstrom": [[8.029, 0.0, 0.0], [0.0, 12.044, 0.0], [-0.845, 0.119, 36.323]], "species": ["Si", "Si", "Si", "Si", "Si", "Si", "Si", "Si", "Si", "Rh", "Rh", "Rh", "Si", "Si", "Si", "Rh", "Rh", "Rh", "Rh", "Rh", "Rh", "Si", "Si", "Rh", "Si", "Rh", "Rh", "Al", "Al", "Al", "Al", "Al", "Al", "Al", "Rh", "As", "As", "As", "As", "As", "As", "Ga", "Ga", "Ga", "Ga", "Ga", "Ga", "As", "As", "As", "As", "As", "As", "Al", "Al", "Al", "Al", "Al", "Al", "As", "As", "As", "As", "As", "As", "Ga", "Ga", "Ga", "Ga", "Ga", "Ga", "As", "As", "As", "As", "As", "As", "Al", "Al", "Al", "Al", "Al", "Al", "As", "As", "As", "As", "As", "As", "Ga", "Ga", "Ga", "Ga", "Ga", "Ga", "As", "As", "As", "As", "As", "As", "Al", "Al", "Al", "Al", "Al", "Al", "As", "As", "As", "As", "As", "As", "Ga", "Ga", "Ga", "Rh", "Ga", "Ga", "Ga", "Rh", "Rh", "Rh", "Rh", "Rh", "Rh", "Si", "Si", "Rh", "Rh", "Si", "Rh", "Si", "Si", "Si", "Si", "Si", "Si", "Si", "Si", "Si", "Rh", "Rh", "Rh", "Rh", "Rh", "Rh", "Rh", "Rh", "Rh", "Rh", "Rh", "Rh", "Si", "Si", "Si", "Si", "Si", "Si", "Si", "Si", "Si", "Si", "Si", "Si", "Rh", "Rh", "Rh", "Rh", "Rh", "Rh", "Rh", "Rh", "Rh", "Rh", "Rh", "Rh", "Si", "Si", "Si", "Si", "Si", "Si", "Si", "Si", "Si", "Si", "Si", "Si", "Rh", "Rh", "Rh", "Rh", "Rh", "Rh", "Rh", "Rh", "Rh", "Rh", "Rh", "Rh"], "cartesian_positions_angstrom": [[0.215, 1.99, -14.672], [5.586, 5.986, -14.622], [2.937, 9.99, -14.626], [7.326, 8.269, -14.057], [4.656, 0.231, -14.058], [1.953, 4.279, -13.997], [7.376, 11.366, -13.626], [4.641, 3.321, -13.554], [2.01, 7.369, -13.492], [6.514, 1.902, -13.059], [3.853, 5.945, -12.982], [1.202, 9.938, -12.989], [7.32, 4.248, -12.827], [1.929, 0.272, -12.896], [4.629, 8.322, -12.763], [3.885, 10.632, -12.384], [6.556, 6.651, -12.25], [1.166, 2.592, -12.254], [6.559, 9.608, -12.228], [3.836, 1.501, -12.221], [1.216, 5.525, -12.004], [0.273, 8.115, -11.497], [5.599, 0.013, -11.481], [7.996, 0.021, -11.442], [2.915, 3.897, -11.339], [5.329, 3.974, -11.321], [2.625, 8.105, -11.248], [4.653, 6.43, -10.67], [7.104, 2.306, -10.622], [1.877, 10.54, -10.494], [7.221, 5.299, -10.332], [1.935, 1.384, -10.133], [6.097, 10.121, -9.878], [1.932, 6.281, -9.692], [3.96, 11.984, -9.705], [4.215, 2.545, -9.39], [3.841, 9.427, -9.188], [0.097, 10.115, -8.563], [0.176, 2.011, -8.459], [4.009, 6.042, -8.381], [8.04, 6.026, -8.222], [3.956, 12.023, -7.278], [4.149, 3.924, -7.202], [7.978, 12.041, -7.073], [3.891, 8.076, -7.067], [7.943, 8.179, -7.056], [0.145, 3.958, -6.973], [5.935, -0.001, -5.714], [6.084, 3.981, -5.672], [5.934, 8.071, -5.671], [2.014, -0.001, -5.702], [2.176, 3.984, -5.656], [1.925, 8.05, -5.638], [6.022, 10.037, -4.256], [6.022, 2.007, -4.256], [6.022, 6.022, -4.256], [2.007, 10.037, -4.256], [2.007, 2.007, -4.256], [2.007, 6.022, -4.256], [0.0, 10.037, -2.844], [0.0, 2.007, -2.844], [0.0, 6.022, -2.844], [4.015, 10.037, -2.844], [4.015, 2.007, -2.844], [4.015, 6.022, -2.844], [0.0, 0.0, -1.422], [8.029, 4.015, -1.422], [8.029, 8.029, -1.422], [4.015, 12.044, -1.422], [4.015, 4.015, -1.422], [4.015, 8.029, -1.422], [6.022, 0.0, 0.0], [6.022, 4.015, 0.0], [6.022, 8.029, 0.0], [2.007, 0.0, 0.0], [2.007, 4.015, 0.0], [2.007, 8.029, 0.0], [6.022, 10.037, 1.411], [6.022, 2.007, 1.411], [6.022, 6.022, 1.411], [2.007, 10.037, 1.411], [2.007, 2.007, 1.411], [2.007, 6.022, 1.411], [0.0, 10.037, 2.822], [0.0, 2.007, 2.822], [0.0, 6.022, 2.822], [4.015, 10.037, 2.822], [4.015, 2.007, 2.822], [4.015, 6.022, 2.822], [0.0, 0.0, 4.245], [8.029, 4.015, 4.245], [8.029, 8.029, 4.245], [4.015, 12.044, 4.245], [4.015, 4.015, 4.245], [4.015, 8.029, 4.245], [6.008, -0.018, 5.715], [6.035, 3.94, 5.755], [6.009, 7.96, 5.644], [1.994, 0.075, 5.634], [2.031, 4.106, 5.653], [2.017, 8.079, 5.677], [1.936, 2.108, 7.002], [5.902, 9.947, 7.037], [2.015, 10.134, 7.031], [6.153, 5.996, 7.106], [2.13, 6.089, 7.104], [5.974, 1.928, 7.253], [-0.068, 9.972, 8.334], [0.169, 5.88, 8.528], [3.761, 1.662, 8.557], [4.169, 6.094, 8.545], [8.139, 1.828, 8.648], [3.934, 10.123, 8.586], [3.942, 3.866, 9.493], [6.531, 11.498, 9.645], [0.575, 8.019, 9.621], [5.833, 1.906, 10.026], [3.705, 8.203, 10.131], [1.219, 0.199, 10.219], [6.543, 4.293, 10.342], [5.537, 6.629, 10.934], [3.048, 10.694, 10.96], [0.366, 2.615, 11.007], [3.127, 1.635, 11.102], [0.306, 5.716, 11.146], [5.715, 9.652, 11.306], [2.025, 4.113, 11.695], [4.791, 12.102, 11.734], [1.769, 8.174, 11.768], [4.363, 4.172, 11.871], [7.347, 7.986, 11.876], [7.218, 12.083, 11.915], [1.105, 10.492, 12.306], [3.668, 6.465, 12.326], [6.484, 2.342, 12.401], [3.81, 9.421, 12.822], [1.194, 1.397, 12.826], [6.424, 5.466, 12.849], [1.07, 6.38, 13.377], [3.73, 2.375, 13.397], [6.468, 10.339, 13.458], [0.316, 4.046, 13.461], [3.043, 12.044, 13.482], [5.63, 7.894, 13.549], [0.294, 8.608, 14.194], [5.728, 0.574, 14.261], [3.003, 4.605, 14.283], [2.931, 7.622, 14.317], [5.661, 3.568, 14.296], [0.358, 11.593, 14.382], [4.456, 10.06, 15.077], [7.111, 6.036, 15.118], [1.732, 2.064, 15.07], [2.076, 10.075, 15.045], [4.716, 6.087, 15.063], [7.409, 2.098, 15.074], [1.098, 4.382, 15.697], [3.824, 0.348, 15.699], [6.477, 8.356, 15.724], [1.095, 7.413, 16.137], [3.778, 3.357, 16.126], [6.49, 11.354, 16.119], [3.756, 8.376, 16.728], [6.431, 4.349, 16.735], [1.078, 0.319, 16.71], [3.021, 6.09, 16.762], [5.69, 2.044, 16.762], [0.359, 9.984, 16.755], [5.718, 6.564, 17.535], [0.347, 2.581, 17.535], [3.051, 10.613, 17.511], [0.336, 5.585, 17.603], [2.994, 1.547, 17.576], [5.692, 9.568, 17.611], [1.753, 8.083, 18.389], [4.37, 4.061, 18.358], [7.109, 12.068, 18.333], [7.433, 8.065, 18.378], [2.04, 4.085, 18.382], [4.748, 12.131, 18.368], [6.48, 2.349, 18.998], [1.159, 10.382, 18.991], [3.811, 6.368, 19.006], [6.458, 5.406, 19.478], [1.104, 1.338, 19.419], [3.804, 9.362, 19.415], [1.1, 6.362, 20.054], [3.737, 2.354, 20.025], [6.436, 10.357, 20.009], [0.336, 4.065, 20.052], [3.023, 12.064, 20.025], [5.719, 7.984, 20.037], [3.022, 4.583, 20.84], [5.713, 0.583, 20.76], [0.38, 8.565, 20.845], [5.666, 3.573, 20.844], [0.332, 11.555, 20.858], [3.022, 7.565, 20.88], [7.116, 6.027, 21.736], [1.703, 2.046, 21.619], [4.46, 10.061, 21.584]]}, "structure_relaxed_in_r2scan": {"lattice_angstrom": [[8.029, 0.0, 0.0], [0.0, 12.044, 0.0], [-0.889, 0.109, 36.186]], "species": ["Si", "Si", "Si", "Si", "Si", "Si", "Si", "Si", "Si", "Rh", "Rh", "Rh", "Si", "Si", "Si", "Rh", "Rh", "Rh", "Rh", "Rh", "Rh", "Si", "Si", "Rh", "Si", "Rh", "Rh", "Al", "Al", "Al", "Al", "Al", "Al", "Al", "Rh", "As", "As", "As", "As", "As", "As", "Ga", "Ga", "Ga", "Ga", "Ga", "Ga", "As", "As", "As", "As", "As", "As", "Al", "Al", "Al", "Al", "Al", "Al", "As", "As", "As", "As", "As", "As", "Ga", "Ga", "Ga", "Ga", "Ga", "Ga", "As", "As", "As", "As", "As", "As", "Al", "Al", "Al", "Al", "Al", "Al", "As", "As", "As", "As", "As", "As", "Ga", "Ga", "Ga", "Ga", "Ga", "Ga", "As", "As", "As", "As", "As", "As", "Al", "Al", "Al", "Al", "Al", "Al", "As", "As", "As", "As", "As", "As", "Ga", "Ga", "Ga", "Rh", "Ga", "Ga", "Ga", "Rh", "Rh", "Rh", "Rh", "Rh", "Rh", "Si", "Si", "Rh", "Rh", "Si", "Rh", "Si", "Si", "Si", "Si", "Si", "Si", "Si", "Si", "Si", "Rh", "Rh", "Rh", "Rh", "Rh", "Rh", "Rh", "Rh", "Rh", "Rh", "Rh", "Rh", "Si", "Si", "Si", "Si", "Si", "Si", "Si", "Si", "Si", "Si", "Si", "Si", "Rh", "Rh", "Rh", "Rh", "Rh", "Rh", "Rh", "Rh", "Rh", "Rh", "Rh", "Rh", "Si", "Si", "Si", "Si", "Si", "Si", "Si", "Si", "Si", "Si", "Si", "Si", "Rh", "Rh", "Rh", "Rh", "Rh", "Rh", "Rh", "Rh", "Rh", "Rh", "Rh", "Rh"], "cartesian_positions_angstrom": [[0.228, 2.006, -14.628], [5.598, 5.999, -14.593], [2.949, 10.006, -14.592], [7.329, 8.334, -14.05], [4.635, 0.272, -14.013], [1.955, 4.326, -13.962], [7.321, 11.401, -13.607], [4.582, 3.374, -13.543], [1.968, 7.387, -13.496], [6.454, 1.862, -13.018], [3.809, 5.834, -12.965], [1.183, 9.891, -12.947], [7.294, 4.272, -12.855], [1.897, 0.28, -12.878], [4.591, 8.323, -12.845], [3.86, 10.626, -12.37], [6.531, 6.673, -12.294], [1.133, 2.602, -12.291], [6.545, 9.613, -12.202], [3.794, 1.517, -12.143], [1.179, 5.53, -11.94], [0.243, 8.118, -11.458], [5.592, 0.016, -11.477], [7.986, -0.006, -11.403], [2.902, 3.908, -11.347], [5.341, 3.95, -11.291], [2.612, 8.098, -11.223], [4.604, 6.431, -10.694], [7.12, 2.278, -10.615], [1.874, 10.539, -10.49], [7.17, 5.333, -10.338], [1.905, 1.389, -10.113], [6.133, 10.164, -9.845], [1.941, 6.272, -9.656], [3.953, 11.973, -9.703], [4.222, 2.495, -9.394], [3.884, 9.402, -9.23], [0.123, 10.103, -8.525], [0.176, 2.039, -8.434], [4.028, 6.03, -8.367], [8.016, 6.036, -8.227], [3.968, 12.005, -7.281], [4.102, 3.899, -7.213], [8.001, 12.052, -7.07], [3.905, 8.092, -7.089], [7.96, 8.174, -7.032], [0.114, 3.975, -6.957], [5.948, -0.001, -5.72], [6.05, 3.983, -5.674], [5.936, 8.064, -5.668], [2.028, 0.003, -5.7], [2.15, 3.992, -5.65], [1.948, 8.044, -5.636], [6.022, 10.037, -4.256], [6.022, 2.007, -4.256], [6.022, 6.022, -4.256], [2.007, 10.037, -4.256], [2.007, 2.007, -4.256], [2.007, 6.022, -4.256], [0.0, 10.037, -2.844], [0.0, 2.007, -2.844], [0.0, 6.022, -2.844], [4.015, 10.037, -2.844], [4.015, 2.007, -2.844], [4.015, 6.022, -2.844], [0.0, 0.0, -1.422], [8.029, 4.015, -1.422], [8.029, 8.029, -1.422], [4.015, 12.044, -1.422], [4.015, 4.015, -1.422], [4.015, 8.029, -1.422], [6.022, 0.0, 0.0], [6.022, 4.015, 0.0], [6.022, 8.029, 0.0], [2.007, 0.0, 0.0], [2.007, 4.015, 0.0], [2.007, 8.029, 0.0], [6.022, 10.037, 1.411], [6.022, 2.007, 1.411], [6.022, 6.022, 1.411], [2.007, 10.037, 1.411], [2.007, 2.007, 1.411], [2.007, 6.022, 1.411], [0.0, 10.037, 2.822], [0.0, 2.007, 2.822], [0.0, 6.022, 2.822], [4.015, 10.037, 2.822], [4.015, 2.007, 2.822], [4.015, 6.022, 2.822], [0.0, 0.0, 4.245], [8.029, 4.015, 4.245], [8.029, 8.029, 4.245], [4.015, 12.044, 4.245], [4.015, 4.015, 4.245], [4.015, 8.029, 4.245], [6.015, -0.022, 5.708], [6.029, 3.92, 5.735], [6.004, 7.943, 5.618], [2.003, 0.095, 5.639], [2.036, 4.106, 5.66], [2.016, 8.073, 5.691], [2.033, 2.123, 7.048], [5.93, 9.917, 7.014], [2.041, 10.151, 7.042], [6.085, 5.98, 7.083], [2.102, 6.071, 7.14], [5.998, 1.926, 7.264], [-0.046, 9.952, 8.294], [0.07, 5.887, 8.508], [3.829, 1.478, 8.593], [4.142, 6.039, 8.59], [8.204, 1.871, 8.678], [3.987, 10.134, 8.579], [3.938, 3.768, 9.508], [6.531, 11.444, 9.645], [0.516, 8.013, 9.67], [5.904, 1.95, 9.952], [3.689, 8.236, 10.13], [1.206, 0.214, 10.227], [6.627, 4.333, 10.264], [5.495, 6.629, 10.923], [3.013, 10.682, 10.976], [0.409, 2.655, 11.042], [3.156, 1.622, 11.184], [0.313, 5.782, 11.218], [5.669, 9.702, 11.343], [2.061, 4.149, 11.766], [4.772, 12.048, 11.819], [1.797, 8.168, 11.791], [4.474, 4.117, 11.87], [7.311, 8.028, 11.889], [7.202, 12.159, 11.873], [1.062, 10.518, 12.33], [3.617, 6.469, 12.347], [6.451, 2.449, 12.4], [3.771, 9.448, 12.848], [1.211, 1.407, 12.835], [6.399, 5.486, 12.845], [1.061, 6.414, 13.422], [3.749, 2.382, 13.448], [6.449, 10.414, 13.47], [0.227, 3.996, 13.471], [2.976, 11.951, 13.504], [5.557, 7.862, 13.514], [0.232, 8.734, 14.114], [5.643, 0.712, 14.138], [2.922, 4.707, 14.146], [2.88, 7.732, 14.412], [5.587, 3.702, 14.43], [0.282, 11.727, 14.429], [4.542, 10.112, 15.07], [7.188, 6.111, 15.079], [1.833, 2.11, 15.06], [2.054, 10.137, 15.054], [4.693, 6.109, 15.059], [7.404, 2.141, 15.056], [1.067, 4.46, 15.692], [3.782, 0.427, 15.706], [6.432, 8.45, 15.7], [1.052, 7.479, 16.117], [3.742, 3.45, 16.111], [6.443, 11.475, 16.107], [3.744, 8.389, 16.708], [6.411, 4.382, 16.713], [1.076, 0.362, 16.702], [2.917, 5.956, 16.722], [5.61, 1.923, 16.725], [0.267, 9.926, 16.721], [5.615, 6.707, 17.363], [0.27, 2.715, 17.378], [2.964, 10.73, 17.366], [0.24, 5.72, 17.676], [2.923, 1.691, 17.662], [5.617, 9.708, 17.673], [1.859, 8.12, 18.342], [4.499, 4.116, 18.321], [7.207, 12.134, 18.319], [7.408, 8.119, 18.322], [2.03, 4.133, 18.327], [4.729, 12.153, 18.315], [6.429, 2.462, 18.945], [1.1, 10.467, 18.945], [3.75, 6.456, 18.959], [6.404, 5.47, 19.391], [1.066, 1.423, 19.352], [3.753, 9.442, 19.349], [1.071, 6.399, 19.994], [3.722, 2.392, 19.963], [6.433, 10.399, 19.945], [0.221, 3.965, 19.973], [2.93, 11.967, 19.961], [5.607, 7.879, 19.96], [2.917, 4.713, 20.617], [5.613, 0.723, 20.591], [0.263, 8.719, 20.619], [5.572, 3.723, 20.934], [0.252, 11.7, 20.932], [2.923, 7.722, 20.976], [7.203, 6.102, 21.638], [1.767, 2.112, 21.541], [4.528, 10.134, 21.494]]}}, {"contact_face": "(110)", "contact_strains_percent": [5.0, -1.0], "area_angstrom2": 96.7, "formula": "Al30As48Ga25Rh58Si50", "electron_barrier_eV": 0.87, "hole_barrier_eV": 0.87, "interface_energy_J_per_m2": 1.19, "rough_electron_barriers_at_the_semiconductors_upper_and_lower_faces_from_the_field_in_its_middle_eV": [1.0, 0.73], "k_mesh": [4, 2, 1], "largest_force_eV_per_angstrom": 0.073, "relaxation_settled": true, "thickest_mixed_layer_angstrom": 1.1, "contact_atoms": 108, "contact_atoms_over_3.6_angstrom_from_the_semiconductors": 66, "structure_from_the_learned_potential": {"lattice_angstrom": [[8.029, 0.0, 0.0], [0.0, 12.044, 0.0], [-1.839, 0.176, 38.875]], "species": ["Rh", "Rh", "Rh", "Rh", "Rh", "Rh", "Si", "Si", "Si", "Si", "Si", "Si", "Si", "Si", "Si", "Rh", "Rh", "Si", "Rh", "Si", "Al", "Rh", "Rh", "Rh", "Rh", "Rh", "Rh", "Al", "Al", "Al", "Al", "Al", "Ga", "As", "As", "As", "As", "As", "As", "Ga", "Ga", "Ga", "Ga", "Ga", "Ga", "As", "As", "As", "As", "As", "As", "Al", "Al", "Al", "Al", "Al", "Al", "As", "As", "As", "As", "As", "As", "Ga", "Ga", "Ga", "Ga", "Ga", "Ga", "As", "As", "As", "As", "As", "As", "Al", "Al", "Al", "Al", "Al", "Al", "As", "As", "As", "As", "As", "As", "Ga", "Ga", "Ga", "Ga", "Ga", "Ga", "As", "As", "As", "As", "As", "As", "Al", "Al", "Al", "Al", "Al", "Al", "As", "As", "As", "As", "As", "As", "Ga", "Ga", "Ga", "Ga", "Ga", "Ga", "As", "As", "As", "As", "As", "As", "Rh", "Al", "Al", "Al", "Al", "Al", "Al", "Rh", "Rh", "Rh", "Si", "Si", "Si", "Rh", "Rh", "Rh", "Rh", "Rh", "Rh", "Si", "Si", "Si", "Rh", "Rh", "Rh", "Si", "Si", "Si", "Si", "Si", "Si", "Rh", "Rh", "Rh", "Si", "Si", "Si", "Rh", "Rh", "Rh", "Rh", "Rh", "Rh", "Rh", "Rh", "Rh", "Si", "Si", "Si", "Si", "Si", "Si", "Si", "Si", "Si", "Si", "Si", "Si", "Rh", "Rh", "Rh", "Rh", "Rh", "Rh", "Rh", "Rh", "Rh", "Rh", "Rh", "Rh", "Si", "Si", "Si", "Si", "Si", "Si", "Si", "Si", "Si", "Si", "Si", "Si", "Rh", "Rh", "Rh", "Rh", "Rh", "Rh"], "cartesian_positions_angstrom": [[1.602, 4.535, -14.153], [6.94, 0.527, -13.989], [4.272, 8.531, -14.025], [4.316, 3.837, -13.37], [6.971, 7.835, -13.35], [1.586, 11.783, -13.285], [6.182, 10.243, -13.287], [3.495, 6.198, -13.286], [0.818, 2.214, -13.303], [6.167, 5.336, -12.773], [0.893, 9.332, -12.703], [3.37, 1.343, -12.675], [6.206, 2.33, -12.332], [0.834, 6.258, -12.304], [3.53, 10.272, -12.157], [8.06, 3.972, -11.883], [2.786, 7.911, -11.66], [7.918, 11.843, -11.585], [5.514, 11.989, -11.545], [5.214, 7.887, -11.579], [2.456, 3.919, -11.547], [6.986, 9.517, -11.111], [4.315, 5.527, -11.026], [1.454, 1.497, -11.03], [4.35, 2.477, -10.851], [7.03, 6.461, -10.825], [1.703, 10.456, -10.598], [6.215, 4.103, -10.31], [3.345, 0.241, -10.143], [0.757, 8.127, -10.233], [2.474, 6.228, -9.669], [5.571, 10.55, -9.516], [6.108, 1.32, -9.436], [0.297, 1.998, -8.798], [7.88, 10.05, -8.616], [0.233, 6.071, -8.623], [4.601, 5.96, -8.492], [3.46, 10.069, -8.525], [4.026, 2.021, -8.35], [0.005, 0.114, -7.175], [0.09, 3.95, -7.206], [3.958, 7.984, -7.161], [7.995, 8.022, -7.1], [3.912, 11.97, -6.992], [4.063, 4.089, -7.006], [6.02, -0.007, -5.706], [6.124, 4.0, -5.686], [5.978, 8.048, -5.706], [1.92, 0.004, -5.625], [2.022, 4.022, -5.673], [1.982, 8.022, -5.685], [6.022, 10.037, -4.256], [6.022, 2.007, -4.256], [6.022, 6.022, -4.256], [2.007, 10.037, -4.256], [2.007, 2.007, -4.256], [2.007, 6.022, -4.256], [0.0, 10.037, -2.844], [0.0, 2.007, -2.844], [0.0, 6.022, -2.844], [4.015, 10.037, -2.844], [4.015, 2.007, -2.844], [4.015, 6.022, -2.844], [0.0, 0.0, -1.422], [8.029, 4.015, -1.422], [8.029, 8.029, -1.422], [4.015, 12.044, -1.422], [4.015, 4.015, -1.422], [4.015, 8.029, -1.422], [6.022, 0.0, 0.0], [6.022, 4.015, 0.0], [6.022, 8.029, 0.0], [2.007, 0.0, 0.0], [2.007, 4.015, 0.0], [2.007, 8.029, 0.0], [6.022, 10.037, 1.411], [6.022, 2.007, 1.411], [6.022, 6.022, 1.411], [2.007, 10.037, 1.411], [2.007, 2.007, 1.411], [2.007, 6.022, 1.411], [0.0, 10.037, 2.822], [0.0, 2.007, 2.822], [0.0, 6.022, 2.822], [4.015, 10.037, 2.822], [4.015, 2.007, 2.822], [4.015, 6.022, 2.822], [0.0, 0.0, 4.245], [8.029, 4.015, 4.245], [8.029, 8.029, 4.245], [4.015, 12.044, 4.245], [4.015, 4.015, 4.245], [4.015, 8.029, 4.245], [6.013, 0.001, 5.673], [6.01, 4.011, 5.682], [6.012, 8.035, 5.673], [2.021, 0.005, 5.673], [2.018, 4.006, 5.67], [2.015, 8.008, 5.663], [2.06, 10.021, 7.049], [5.963, 6.031, 7.082], [6.023, 10.042, 7.087], [1.99, 6.006, 7.085], [6.008, 1.998, 7.097], [2.03, 2.012, 7.097], [0.056, 10.032, 8.419], [7.983, 6.004, 8.449], [8.034, 2.001, 8.48], [4.023, 10.012, 8.538], [4.019, 2.004, 8.56], [3.965, 6.042, 8.558], [0.025, 8.031, 9.81], [0.084, 12.013, 9.859], [7.893, 4.015, 9.888], [4.077, 12.016, 9.966], [3.93, 4.03, 9.981], [4.05, 8.036, 10.035], [6.159, 11.933, 11.278], [1.827, 3.993, 11.302], [6.156, 7.966, 11.324], [1.92, 8.222, 11.378], [2.069, 0.049, 11.469], [5.922, 3.949, 11.478], [6.529, 1.862, 12.561], [1.858, 6.09, 12.58], [6.478, 9.922, 12.762], [1.311, 2.015, 12.813], [1.612, 10.459, 13.245], [6.75, 6.588, 13.264], [4.364, 2.584, 13.424], [0.913, 8.133, 13.882], [6.321, 4.282, 14.014], [3.481, 0.287, 14.065], [5.93, 0.219, 14.127], [0.621, 4.263, 14.317], [3.275, 8.194, 14.309], [4.968, 9.837, 14.812], [7.668, 10.741, 14.858], [7.778, 1.714, 14.931], [2.368, 5.813, 14.95], [2.406, 2.845, 14.987], [5.03, 6.846, 15.066], [6.909, 8.511, 15.378], [4.323, 4.528, 15.452], [1.609, 0.46, 15.572], [2.318, 10.087, 15.653], [7.707, 6.191, 15.698], [5.084, 2.13, 15.758], [4.16, 11.619, 16.207], [1.497, 7.646, 16.251], [6.922, 3.552, 16.29], [6.93, 0.387, 16.704], [4.336, 8.495, 16.756], [1.68, 4.473, 16.805], [6.341, 10.122, 17.339], [1.006, 2.145, 17.396], [3.66, 6.11, 17.449], [6.016, 6.216, 17.358], [0.647, 10.175, 17.33], [3.356, 2.182, 17.372], [5.11, 3.609, 18.196], [7.788, 7.662, 18.178], [2.37, 11.67, 18.106], [5.024, 0.594, 18.196], [7.751, 4.693, 18.216], [2.407, 8.698, 18.208], [7.718, 0.087, 18.962], [2.408, 4.055, 19.036], [5.095, 8.129, 19.0], [7.033, 2.423, 18.997], [1.682, 6.447, 19.009], [4.299, 10.434, 18.973], [1.612, 1.428, 19.6], [4.317, 5.422, 19.617], [6.992, 9.492, 19.569], [4.265, 2.395, 20.028], [6.964, 6.439, 20.016], [1.629, 10.48, 20.039], [6.011, 0.111, 20.641], [0.681, 4.165, 20.664], [3.384, 8.174, 20.656], [3.629, 0.092, 20.639], [6.359, 4.114, 20.682], [1.056, 8.177, 20.673], [2.434, 5.645, 21.416], [5.092, 9.676, 21.444], [7.77, 1.609, 21.415], [2.382, 2.643, 21.543], [5.077, 6.67, 21.498], [7.743, 10.676, 21.491], [5.067, 1.968, 22.246], [7.773, 6.14, 22.225], [2.403, 10.158, 22.325], [4.351, 4.4, 22.267], [7.032, 8.458, 22.297], [1.65, 0.397, 22.308], [6.987, 3.399, 22.886], [1.653, 7.473, 22.906], [4.32, 11.519, 22.913], [1.646, 4.427, 23.307], [4.299, 8.477, 23.334], [6.967, 0.435, 23.348], [3.345, 2.138, 23.96], [6.044, 6.186, 23.91], [0.697, 10.174, 24.011], [0.937, 2.085, 23.955], [3.633, 6.165, 23.911], [6.315, 10.178, 23.937], [7.823, 7.712, 24.636], [2.462, 11.715, 24.784], [5.137, 3.699, 24.494]]}, "structure_relaxed_in_r2scan": {"lattice_angstrom": [[8.029, 0.0, 0.0], [0.0, 12.044, 0.0], [-1.885, 0.193, 38.791]], "species": ["Rh", "Rh", "Rh", "Rh", "Rh", "Rh", "Si", "Si", "Si", "Si", "Si", "Si", "Si", "Si", "Si", "Rh", "Rh", "Si", "Rh", "Si", "Al", "Rh", "Rh", "Rh", "Rh", "Rh", "Rh", "Al", "Al", "Al", "Al", "Al", "Ga", "As", "As", "As", "As", "As", "As", "Ga", "Ga", "Ga", "Ga", "Ga", "Ga", "As", "As", "As", "As", "As", "As", "Al", "Al", "Al", "Al", "Al", "Al", "As", "As", "As", "As", "As", "As", "Ga", "Ga", "Ga", "Ga", "Ga", "Ga", "As", "As", "As", "As", "As", "As", "Al", "Al", "Al", "Al", "Al", "Al", "As", "As", "As", "As", "As", "As", "Ga", "Ga", "Ga", "Ga", "Ga", "Ga", "As", "As", "As", "As", "As", "As", "Al", "Al", "Al", "Al", "Al", "Al", "As", "As", "As", "As", "As", "As", "Ga", "Ga", "Ga", "Ga", "Ga", "Ga", "As", "As", "As", "As", "As", "As", "Rh", "Al", "Al", "Al", "Al", "Al", "Al", "Rh", "Rh", "Rh", "Si", "Si", "Si", "Rh", "Rh", "Rh", "Rh", "Rh", "Rh", "Si", "Si", "Si", "Rh", "Rh", "Rh", "Si", "Si", "Si", "Si", "Si", "Si", "Rh", "Rh", "Rh", "Si", "Si", "Si", "Rh", "Rh", "Rh", "Rh", "Rh", "Rh", "Rh", "Rh", "Rh", "Si", "Si", "Si", "Si", "Si", "Si", "Si", "Si", "Si", "Si", "Si", "Si", "Rh", "Rh", "Rh", "Rh", "Rh", "Rh", "Rh", "Rh", "Rh", "Rh", "Rh", "Rh", "Si", "Si", "Si", "Si", "Si", "Si", "Si", "Si", "Si", "Si", "Si", "Si", "Rh", "Rh", "Rh", "Rh", "Rh", "Rh"], "cartesian_positions_angstrom": [[1.636, 4.585, -14.074], [6.993, 0.611, -13.929], [4.338, 8.615, -13.961], [4.362, 3.816, -13.398], [7.034, 7.756, -13.375], [1.634, 11.726, -13.283], [6.169, 10.268, -13.346], [3.498, 6.226, -13.334], [0.81, 2.268, -13.309], [6.179, 5.367, -12.796], [0.922, 9.349, -12.727], [3.364, 1.352, -12.716], [6.215, 2.371, -12.334], [0.835, 6.303, -12.325], [3.509, 10.329, -12.203], [8.035, 4.013, -11.833], [2.732, 7.927, -11.695], [7.918, 11.845, -11.635], [5.499, 11.968, -11.556], [5.205, 7.916, -11.657], [2.468, 3.923, -11.618], [6.97, 9.527, -11.214], [4.296, 5.596, -11.098], [1.431, 1.492, -11.047], [4.324, 2.459, -10.885], [6.992, 6.504, -10.812], [1.668, 10.443, -10.546], [6.128, 4.155, -10.311], [3.34, 0.202, -10.219], [0.729, 8.156, -10.25], [2.39, 6.18, -9.768], [5.558, 10.469, -9.571], [6.076, 1.356, -9.488], [0.271, 2.012, -8.801], [7.842, 10.097, -8.581], [0.188, 6.094, -8.62], [4.502, 5.918, -8.514], [3.447, 10.057, -8.527], [3.937, 1.977, -8.364], [0.054, 0.109, -7.169], [0.045, 3.957, -7.225], [3.995, 7.974, -7.174], [8.024, 8.072, -7.099], [3.942, 11.952, -6.993], [4.03, 4.043, -7.013], [6.046, -0.006, -5.704], [6.095, 3.996, -5.686], [5.998, 8.049, -5.703], [1.95, 0.009, -5.611], [1.984, 4.026, -5.68], [2.011, 8.017, -5.686], [6.022, 10.037, -4.256], [6.022, 2.007, -4.256], [6.022, 6.022, -4.256], [2.007, 10.037, -4.256], [2.007, 2.007, -4.256], [2.007, 6.022, -4.256], [0.0, 10.037, -2.844], [0.0, 2.007, -2.844], [0.0, 6.022, -2.844], [4.015, 10.037, -2.844], [4.015, 2.007, -2.844], [4.015, 6.022, -2.844], [0.0, 0.0, -1.422], [8.029, 4.015, -1.422], [8.029, 8.029, -1.422], [4.015, 12.044, -1.422], [4.015, 4.015, -1.422], [4.015, 8.029, -1.422], [6.022, 0.0, 0.0], [6.022, 4.015, 0.0], [6.022, 8.029, 0.0], [2.007, 0.0, 0.0], [2.007, 4.015, 0.0], [2.007, 8.029, 0.0], [6.022, 10.037, 1.411], [6.022, 2.007, 1.411], [6.022, 6.022, 1.411], [2.007, 10.037, 1.411], [2.007, 2.007, 1.411], [2.007, 6.022, 1.411], [0.0, 10.037, 2.822], [0.0, 2.007, 2.822], [0.0, 6.022, 2.822], [4.015, 10.037, 2.822], [4.015, 2.007, 2.822], [4.015, 6.022, 2.822], [0.0, 0.0, 4.245], [8.029, 4.015, 4.245], [8.029, 8.029, 4.245], [4.015, 12.044, 4.245], [4.015, 4.015, 4.245], [4.015, 8.029, 4.245], [6.012, -0.002, 5.666], [6.011, 4.008, 5.679], [6.014, 8.028, 5.668], [2.02, -0.003, 5.67], [2.018, 4.003, 5.668], [2.012, 8.002, 5.657], [2.061, 10.01, 7.057], [5.974, 6.025, 7.094], [6.022, 10.037, 7.088], [1.993, 6.001, 7.094], [6.002, 1.991, 7.102], [2.032, 2.005, 7.101], [0.052, 10.015, 8.421], [7.992, 5.981, 8.469], [8.034, 1.983, 8.478], [4.03, 10.007, 8.54], [4.017, 1.996, 8.574], [3.974, 6.051, 8.558], [0.037, 8.015, 9.828], [0.091, 12.0, 9.866], [7.877, 3.97, 9.913], [4.085, 12.003, 9.989], [3.916, 4.042, 9.977], [4.064, 8.035, 10.052], [6.17, 11.889, 11.267], [1.824, 3.978, 11.326], [6.176, 7.942, 11.338], [1.943, 8.243, 11.374], [2.072, 0.026, 11.457], [5.874, 3.897, 11.496], [6.552, 1.831, 12.553], [1.83, 6.106, 12.577], [6.512, 9.903, 12.778], [1.461, 1.975, 12.873], [1.638, 10.43, 13.268], [6.821, 6.604, 13.322], [4.403, 2.536, 13.459], [0.923, 8.11, 13.908], [6.34, 4.256, 13.975], [3.473, 0.242, 14.064], [5.929, 0.217, 14.158], [0.638, 4.208, 14.342], [3.328, 8.179, 14.323], [5.021, 9.826, 14.795], [7.698, 10.771, 14.894], [7.839, 1.723, 14.864], [2.421, 5.81, 14.907], [2.466, 2.867, 15.058], [5.091, 6.824, 15.107], [6.982, 8.518, 15.495], [4.376, 4.503, 15.543], [1.665, 0.479, 15.613], [2.353, 10.022, 15.657], [7.744, 6.086, 15.692], [5.16, 2.019, 15.767], [4.248, 11.607, 16.243], [1.59, 7.622, 16.278], [6.99, 3.567, 16.309], [6.955, 0.453, 16.704], [4.339, 8.539, 16.758], [1.682, 4.54, 16.803], [6.251, 10.204, 17.33], [0.902, 2.207, 17.373], [3.543, 6.217, 17.424], [6.004, 6.197, 17.354], [0.646, 10.197, 17.333], [3.356, 2.19, 17.374], [5.161, 3.806, 17.97], [7.826, 7.806, 17.965], [2.439, 11.819, 17.932], [5.106, 0.754, 18.313], [7.827, 4.816, 18.315], [2.467, 8.853, 18.311], [7.799, -0.007, 18.942], [2.482, 3.97, 18.997], [5.154, 8.037, 18.971], [6.992, 2.454, 18.95], [1.64, 6.5, 18.955], [4.31, 10.493, 18.952], [1.627, 1.501, 19.565], [4.323, 5.524, 19.569], [6.997, 9.564, 19.544], [4.302, 2.512, 19.971], [6.984, 6.553, 19.955], [1.623, 10.575, 19.977], [5.998, 0.169, 20.599], [0.659, 4.202, 20.598], [3.337, 8.234, 20.599], [3.503, 0.162, 20.592], [6.211, 4.174, 20.582], [0.872, 8.233, 20.589], [2.456, 5.801, 21.232], [5.128, 9.816, 21.26], [7.796, 1.758, 21.254], [2.425, 2.768, 21.572], [5.11, 6.805, 21.54], [7.789, 10.819, 21.56], [5.111, 1.938, 22.205], [7.805, 6.032, 22.164], [2.45, 10.046, 22.238], [4.305, 4.46, 22.174], [6.993, 8.491, 22.199], [1.624, 0.431, 22.234], [6.98, 3.51, 22.778], [1.635, 7.564, 22.8], [4.305, 11.584, 22.831], [1.626, 4.523, 23.201], [4.293, 8.55, 23.228], [6.966, 0.504, 23.264], [3.318, 2.189, 23.872], [6.014, 6.219, 23.821], [0.661, 10.206, 23.886], [0.827, 2.148, 23.864], [3.505, 6.222, 23.815], [6.19, 10.226, 23.861], [7.837, 7.818, 24.453], [2.446, 11.826, 24.571], [5.136, 3.816, 24.391]]}}, {"contact_face": "(100)", "contact_strains_percent": [-4.1, -4.1], "area_angstrom2": 80.6, "formula": "Al25As40Ga21Rh48Si42", "electron_barrier_eV": 0.85, "hole_barrier_eV": 0.89, "interface_energy_J_per_m2": 1.3, "rough_electron_barriers_at_the_semiconductors_upper_and_lower_faces_from_the_field_in_its_middle_eV": [0.95, 0.75], "k_mesh": [4, 4, 1], "largest_force_eV_per_angstrom": 0.071, "relaxation_settled": true, "thickest_mixed_layer_angstrom": 1.2, "contact_atoms": 90, "contact_atoms_over_3.6_angstrom_from_the_semiconductors": 52, "structure_from_the_learned_potential": {"lattice_angstrom": [[4.015, 8.029, 0.0], [-8.029, 4.015, 0.0], [1.223, 3.112, 38.452]], "species": ["Rh", "Rh", "Rh", "Rh", "Si", "Si", "Si", "Si", "Si", "Si", "Si", "Rh", "Rh", "Rh", "Si", "Rh", "Rh", "Al", "Rh", "Rh", "Rh", "Al", "Al", "Si", "Al", "Al", "Rh", "As", "As", "As", "As", "As", "Ga", "Ga", "Ga", "Ga", "Ga", "As", "As", "As", "As", "As", "Al", "Al", "Al", "Al", "Al", "As", "As", "As", "As", "As", "Ga", "Ga", "Ga", "Ga", "Ga", "As", "As", "As", "As", "As", "Al", "Al", "Al", "Al", "Al", "As", "As", "As", "As", "As", "Ga", "Ga", "Ga", "Ga", "Ga", "As", "As", "As", "As", "As", "Al", "Al", "Al", "Al", "Al", "As", "As", "As", "As", "As", "Ga", "Ga", "Ga", "Ga", "Ga", "As", "As", "As", "As", "As", "Al", "Al", "Al", "Si", "Al", "Al", "Ga", "Rh", "Rh", "Rh", "Si", "Rh", "Rh", "Rh", "Rh", "Si", "Si", "Si", "Si", "Si", "Si", "Si", "Rh", "Rh", "Rh", "Rh", "Rh", "Rh", "Rh", "Rh", "Si", "Si", "Si", "Si", "Si", "Si", "Si", "Si", "Rh", "Rh", "Rh", "Rh", "Rh", "Rh", "Rh", "Rh", "Si", "Si", "Si", "Si", "Si", "Si", "Si", "Si", "Rh", "Rh", "Rh", "Rh", "Rh", "Rh", "Rh", "Rh", "Si", "Si", "Si", "Si", "Si", "Si", "Si", "Si", "Rh", "Rh", "Rh", "Rh"], "cartesian_positions_angstrom": [[-3.718, 1.892, -13.316], [-7.767, 3.938, -13.268], [-5.761, 7.967, -13.221], [-1.674, 5.895, -13.209], [0.467, 2.291, -13.034], [-3.556, 4.228, -12.926], [-1.507, 8.243, -12.927], [2.39, 6.289, -12.886], [-1.806, 10.886, -12.424], [-3.756, 6.864, -12.308], [2.182, 8.945, -12.205], [-5.52, 5.309, -12.186], [-3.56, 9.308, -12.13], [-1.595, 3.336, -12.048], [0.227, 4.898, -12.045], [0.475, 7.391, -11.993], [0.068, 1.467, -10.816], [-4.302, 11.234, -10.727], [-2.097, 7.355, -10.691], [-4.298, 3.063, -10.676], [2.014, 5.585, -10.524], [-5.846, 7.228, -10.52], [-2.311, 4.947, -10.277], [-2.108, 9.598, -10.092], [-5.767, 4.695, -9.779], [-1.902, 2.333, -9.682], [-0.117, 4.019, -9.546], [-0.037, 6.499, -9.474], [-3.929, 6.206, -8.735], [-4.122, 9.942, -8.576], [-3.907, 2.122, -8.378], [0.444, 1.752, -8.367], [-0.035, 7.92, -7.308], [0.014, 4.103, -7.156], [-3.972, 4.161, -7.029], [-4.019, 7.999, -7.064], [-4.106, 11.862, -6.994], [-6.035, 4.011, -5.653], [1.989, 4.031, -5.686], [1.889, 8.002, -5.697], [-1.951, 4.043, -5.657], [-1.973, 8.012, -5.73], [-2.007, 10.037, -4.256], [-6.022, 6.022, -4.256], [2.007, 6.022, -4.256], [-2.007, 2.007, -4.256], [-2.007, 6.022, -4.256], [0.0, 10.037, -2.844], [-4.015, 6.022, -2.844], [-4.015, 10.037, -2.844], [0.0, 2.007, -2.844], [0.0, 6.022, -2.844], [-4.015, 4.015, -1.422], [-4.015, 8.029, -1.422], [0.0, 0.0, -1.422], [0.0, 4.015, -1.422], [0.0, 8.029, -1.422], [-6.022, 4.015, 0.0], [2.007, 4.015, 0.0], [2.007, 8.029, 0.0], [-2.007, 4.015, 0.0], [-2.007, 8.029, 0.0], [-2.007, 10.037, 1.411], [-6.022, 6.022, 1.411], [2.007, 6.022, 1.411], [-2.007, 2.007, 1.411], [-2.007, 6.022, 1.411], [0.0, 10.037, 2.822], [-4.015, 6.022, 2.822], [-4.015, 10.037, 2.822], [0.0, 2.007, 2.822], [0.0, 6.022, 2.822], [-4.015, 4.015, 4.245], [-4.015, 8.029, 4.245], [0.0, 0.0, 4.245], [0.0, 4.015, 4.245], [0.0, 8.029, 4.245], [-6.015, 4.004, 5.661], [2.016, 4.029, 5.692], [2.006, 8.03, 5.678], [-2.014, 3.99, 5.673], [-2.013, 8.028, 5.664], [-2.023, 6.009, 7.05], [-5.978, 6.008, 7.064], [-2.007, 10.034, 7.076], [-2.038, 1.991, 7.109], [2.022, 6.045, 7.114], [0.032, 2.04, 8.44], [-0.041, 6.081, 8.481], [-3.985, 5.958, 8.512], [-3.978, 10.053, 8.525], [-0.049, 9.98, 8.55], [-0.061, 4.066, 9.826], [-0.011, 0.083, 9.896], [-3.963, 7.985, 9.887], [-3.967, 3.94, 9.981], [-0.146, 7.999, 10.042], [2.022, 4.159, 11.236], [1.986, 7.922, 11.238], [-1.898, 3.742, 11.354], [-6.01, 4.25, 11.418], [-2.158, 7.938, 11.548], [1.035, 2.272, 12.606], [-2.549, 5.708, 12.614], [2.574, 6.084, 12.758], [-4.792, 7.456, 13.372], [1.771, 8.915, 13.418], [-6.235, 3.129, 13.575], [-0.158, 6.561, 13.689], [-1.11, 3.003, 13.651], [-4.809, 5.109, 13.66], [-3.074, 8.938, 13.674], [-3.541, 3.152, 14.247], [-0.373, 9.014, 14.871], [3.457, 7.029, 14.93], [-6.483, 7.052, 15.004], [-2.357, 5.126, 15.04], [-0.251, 1.34, 15.107], [1.679, 5.406, 15.23], [-2.25, 7.436, 15.271], [-0.496, 3.977, 15.867], [-2.497, 10.0, 15.887], [-4.526, 5.894, 15.898], [1.476, 7.988, 15.923], [-6.36, 4.429, 16.133], [-2.297, 2.463, 16.191], [-4.319, 8.493, 16.219], [-0.276, 6.483, 16.309], [-2.839, 6.456, 17.552], [1.176, 4.42, 17.561], [-4.858, 2.408, 17.551], [-0.835, 0.404, 17.522], [-3.037, 4.102, 17.7], [1.007, 2.073, 17.738], [-0.998, 8.134, 17.824], [3.02, 6.098, 17.807], [-0.764, 5.462, 18.516], [-4.783, 7.484, 18.469], [-2.767, 1.475, 18.442], [-6.785, 3.471, 18.43], [-5.013, 5.009, 18.72], [-0.979, 2.986, 18.748], [-3.0, 9.018, 18.78], [1.035, 7.008, 18.78], [-2.5, 5.008, 20.08], [-6.496, 7.023, 20.094], [-0.47, 9.038, 20.092], [-4.479, 11.049, 20.091], [-4.344, 3.348, 20.332], [-0.32, 1.342, 20.347], [-2.332, 7.354, 20.352], [1.692, 5.349, 20.357], [-4.571, 5.965, 21.028], [-0.559, 3.962, 21.031], [-2.556, 9.99, 21.046], [1.454, 7.984, 21.043], [-2.34, 2.438, 21.304], [-6.348, 4.438, 21.302], [-0.334, 6.447, 21.302], [-4.344, 8.463, 21.316], [-2.854, 6.43, 22.63], [1.167, 4.429, 22.637], [-4.854, 2.41, 22.65], [-0.838, 0.413, 22.634], [-3.005, 4.076, 22.902], [1.004, 2.081, 22.905], [-0.986, 8.093, 22.934], [3.036, 6.108, 22.924], [-0.748, 5.476, 23.607], [-4.77, 7.497, 23.604], [-2.77, 1.461, 23.624], [-6.79, 3.469, 23.628], [-5.012, 5.006, 23.822], [-0.991, 2.976, 23.861], [-2.974, 9.035, 23.846], [1.023, 7.02, 23.841]]}, "structure_relaxed_in_r2scan": {"lattice_angstrom": [[4.015, 8.029, 0.0], [-8.029, 4.015, 0.0], [1.224, 3.069, 38.417]], "species": ["Rh", "Rh", "Rh", "Rh", "Si", "Si", "Si", "Si", "Si", "Si", "Si", "Rh", "Rh", "Rh", "Si", "Rh", "Rh", "Al", "Rh", "Rh", "Rh", "Al", "Al", "Si", "Al", "Al", "Rh", "As", "As", "As", "As", "As", "Ga", "Ga", "Ga", "Ga", "Ga", "As", "As", "As", "As", "As", "Al", "Al", "Al", "Al", "Al", "As", "As", "As", "As", "As", "Ga", "Ga", "Ga", "Ga", "Ga", "As", "As", "As", "As", "As", "Al", "Al", "Al", "Al", "Al", "As", "As", "As", "As", "As", "Ga", "Ga", "Ga", "Ga", "Ga", "As", "As", "As", "As", "As", "Al", "Al", "Al", "Al", "Al", "As", "As", "As", "As", "As", "Ga", "Ga", "Ga", "Ga", "Ga", "As", "As", "As", "As", "As", "Al", "Al", "Al", "Si", "Al", "Al", "Ga", "Rh", "Rh", "Rh", "Si", "Rh", "Rh", "Rh", "Rh", "Si", "Si", "Si", "Si", "Si", "Si", "Si", "Rh", "Rh", "Rh", "Rh", "Rh", "Rh", "Rh", "Rh", "Si", "Si", "Si", "Si", "Si", "Si", "Si", "Si", "Rh", "Rh", "Rh", "Rh", "Rh", "Rh", "Rh", "Rh", "Si", "Si", "Si", "Si", "Si", "Si", "Si", "Si", "Rh", "Rh", "Rh", "Rh", "Rh", "Rh", "Rh", "Rh", "Si", "Si", "Si", "Si", "Si", "Si", "Si", "Si", "Rh", "Rh", "Rh", "Rh"], "cartesian_positions_angstrom": [[-3.744, 1.904, -13.312], [-7.764, 3.968, -13.234], [-5.755, 7.979, -13.193], [-1.666, 5.925, -13.182], [0.474, 2.316, -13.032], [-3.544, 4.258, -12.967], [-1.49, 8.286, -12.958], [2.404, 6.301, -12.878], [-1.807, 10.913, -12.406], [-3.737, 6.894, -12.318], [2.156, 8.963, -12.2], [-5.494, 5.321, -12.18], [-3.547, 9.326, -12.122], [-1.626, 3.353, -12.059], [0.247, 4.883, -12.011], [0.485, 7.365, -12.029], [0.062, 1.495, -10.826], [-4.262, 11.256, -10.734], [-2.03, 7.416, -10.744], [-4.305, 3.075, -10.666], [2.045, 5.651, -10.454], [-5.827, 7.289, -10.561], [-2.252, 5.012, -10.254], [-2.105, 9.647, -10.039], [-5.777, 4.716, -9.743], [-1.907, 2.358, -9.686], [-0.1, 4.029, -9.551], [-0.023, 6.507, -9.433], [-3.939, 6.118, -8.682], [-4.121, 9.934, -8.568], [-3.897, 2.074, -8.377], [0.423, 1.727, -8.38], [-0.017, 7.883, -7.299], [-0.016, 4.077, -7.158], [-3.984, 4.128, -7.039], [-4.003, 7.968, -7.066], [-4.108, 11.843, -6.988], [-6.037, 4.01, -5.654], [1.988, 4.027, -5.693], [1.896, 8.0, -5.673], [-1.969, 4.036, -5.642], [-1.964, 8.01, -5.721], [-2.007, 10.037, -4.256], [-6.022, 6.022, -4.256], [2.007, 6.022, -4.256], [-2.007, 2.007, -4.256], [-2.007, 6.022, -4.256], [0.0, 10.037, -2.844], [-4.015, 6.022, -2.844], [-4.015, 10.037, -2.844], [0.0, 2.007, -2.844], [0.0, 6.022, -2.844], [-4.015, 4.015, -1.422], [-4.015, 8.029, -1.422], [0.0, 0.0, -1.422], [0.0, 4.015, -1.422], [0.0, 8.029, -1.422], [-6.022, 4.015, 0.0], [2.007, 4.015, 0.0], [2.007, 8.029, 0.0], [-2.007, 4.015, 0.0], [-2.007, 8.029, 0.0], [-2.007, 10.037, 1.411], [-6.022, 6.022, 1.411], [2.007, 6.022, 1.411], [-2.007, 2.007, 1.411], [-2.007, 6.022, 1.411], [0.0, 10.037, 2.822], [-4.015, 6.022, 2.822], [-4.015, 10.037, 2.822], [0.0, 2.007, 2.822], [0.0, 6.022, 2.822], [-4.015, 4.015, 4.245], [-4.015, 8.029, 4.245], [0.0, 0.0, 4.245], [0.0, 4.015, 4.245], [0.0, 8.029, 4.245], [-6.016, 3.998, 5.655], [2.016, 4.022, 5.686], [2.007, 8.027, 5.672], [-2.012, 3.986, 5.666], [-2.013, 8.026, 5.656], [-2.022, 6.006, 7.05], [-5.985, 5.998, 7.069], [-2.006, 10.028, 7.085], [-2.036, 1.987, 7.115], [2.022, 6.038, 7.118], [0.031, 2.008, 8.448], [-0.043, 6.081, 8.471], [-3.984, 5.937, 8.505], [-3.978, 10.027, 8.53], [-0.043, 9.986, 8.557], [-0.069, 4.051, 9.805], [-0.009, 0.041, 9.916], [-3.96, 7.948, 9.9], [-3.981, 3.944, 10.011], [-0.134, 7.998, 10.045], [2.003, 4.149, 11.207], [1.99, 7.907, 11.249], [-1.89, 3.76, 11.365], [-6.025, 4.255, 11.42], [-2.139, 7.927, 11.574], [1.024, 2.281, 12.587], [-2.599, 5.705, 12.625], [2.521, 6.047, 12.767], [-4.825, 7.467, 13.37], [1.763, 8.88, 13.443], [-6.216, 3.125, 13.62], [-0.14, 6.658, 13.623], [-1.116, 2.986, 13.643], [-4.827, 5.119, 13.679], [-3.111, 8.945, 13.666], [-3.569, 3.142, 14.256], [-0.388, 8.992, 14.858], [3.434, 7.026, 14.935], [-6.513, 7.04, 15.008], [-2.392, 5.124, 15.039], [-0.276, 1.333, 15.133], [1.679, 5.403, 15.22], [-2.273, 7.439, 15.25], [-0.506, 4.002, 15.865], [-2.485, 9.999, 15.895], [-4.542, 5.895, 15.932], [1.463, 7.99, 15.954], [-6.378, 4.432, 16.126], [-2.3, 2.474, 16.172], [-4.321, 8.486, 16.206], [-0.299, 6.476, 16.273], [-2.816, 6.483, 17.551], [1.207, 4.439, 17.546], [-4.832, 2.433, 17.566], [-0.812, 0.44, 17.529], [-3.024, 4.123, 17.694], [1.014, 2.092, 17.746], [-0.987, 8.158, 17.81], [3.041, 6.132, 17.788], [-0.75, 5.477, 18.52], [-4.771, 7.495, 18.484], [-2.762, 1.486, 18.453], [-6.777, 3.48, 18.451], [-5.011, 5.033, 18.695], [-0.98, 3.017, 18.728], [-2.995, 9.044, 18.762], [1.035, 7.035, 18.75], [-2.517, 4.995, 20.087], [-6.514, 7.012, 20.097], [-0.492, 9.023, 20.104], [-4.507, 11.039, 20.099], [-4.343, 3.338, 20.299], [-0.319, 1.338, 20.324], [-2.329, 7.344, 20.33], [1.694, 5.343, 20.335], [-4.576, 5.957, 21.041], [-0.555, 3.962, 21.032], [-2.567, 9.984, 21.06], [1.45, 7.98, 21.042], [-2.33, 2.416, 21.278], [-6.346, 4.412, 21.27], [-0.318, 6.421, 21.275], [-4.342, 8.433, 21.29], [-2.814, 6.453, 22.63], [1.19, 4.449, 22.654], [-4.823, 2.432, 22.648], [-0.82, 0.428, 22.635], [-3.0, 4.098, 22.85], [1.0, 2.1, 22.856], [-0.969, 8.117, 22.884], [3.031, 6.12, 22.886], [-0.737, 5.496, 23.606], [-4.746, 7.512, 23.599], [-2.756, 1.486, 23.612], [-6.776, 3.488, 23.61], [-5.02, 5.048, 23.773], [-0.98, 2.999, 23.84], [-2.962, 9.071, 23.809], [1.024, 7.055, 23.849]]}}, {"contact_face": "(100)", "contact_strains_percent": [-4.1, -4.1], "area_angstrom2": 80.6, "formula": "Al20As41Ga25Rh42Si40", "electron_barrier_eV": 0.84, "hole_barrier_eV": 0.9, "interface_energy_J_per_m2": 1.32, "rough_electron_barriers_at_the_semiconductors_upper_and_lower_faces_from_the_field_in_its_middle_eV": [0.79, 0.89], "k_mesh": [4, 4, 1], "largest_force_eV_per_angstrom": 0.097, "relaxation_settled": true, "thickest_mixed_layer_angstrom": 0.3, "contact_atoms": 82, "contact_atoms_over_3.6_angstrom_from_the_semiconductors": 53, "structure_from_the_learned_potential": {"lattice_angstrom": [[4.015, 8.029, 0.0], [-8.029, 4.015, 0.0], [-2.213, 3.292, 37.982]], "species": ["Si", "Si", "Si", "Si", "Rh", "Rh", "Rh", "Rh", "Rh", "Rh", "Rh", "Rh", "Si", "Si", "Si", "Si", "Si", "Si", "Si", "Si", "Rh", "Rh", "Rh", "Rh", "Rh", "Ga", "Ga", "Ga", "Ga", "Ga", "As", "As", "As", "As", "As", "Al", "Al", "Al", "Al", "Al", "As", "As", "As", "As", "As", "Ga", "Ga", "Ga", "Ga", "Ga", "As", "As", "As", "As", "As", "Al", "Al", "Al", "Al", "Al", "As", "As", "As", "As", "As", "Ga", "Ga", "Ga", "Ga", "Ga", "As", "As", "As", "As", "As", "Al", "Al", "Al", "Al", "Al", "As", "As", "As", "As", "As", "Ga", "Ga", "Ga", "Ga", "Ga", "As", "As", "As", "As", "As", "Al", "Al", "Al", "Al", "Al", "As", "As", "As", "As", "As", "Ga", "Ga", "Ga", "Ga", "Ga", "Rh", "As", "Rh", "Rh", "Rh", "Rh", "Si", "Si", "Si", "Si", "Si", "Si", "Si", "Si", "Rh", "Rh", "Rh", "Rh", "Rh", "Rh", "Rh", "Rh", "Si", "Si", "Si", "Si", "Si", "Si", "Si", "Si", "Rh", "Rh", "Rh", "Rh", "Rh", "Rh", "Rh", "Rh", "Si", "Si", "Si", "Si", "Si", "Si", "Si", "Si", "Rh", "Rh", "Rh", "Rh", "Rh", "Rh", "Rh", "Rh", "Si", "Si", "Si", "Si"], "cartesian_positions_angstrom": [[-4.53, 7.841, -17.345], [-2.553, 1.865, -17.333], [-0.51, 5.838, -17.283], [-6.603, 3.906, -17.265], [-0.101, 1.69, -17.12], [-2.069, 7.622, -17.095], [1.971, 5.588, -17.016], [-4.069, 3.641, -17.015], [1.906, 8.121, -15.798], [-2.104, 10.122, -15.773], [-4.109, 6.166, -15.677], [-0.077, 4.111, -15.592], [-0.426, 8.304, -15.442], [-2.452, 4.296, -15.293], [-6.463, 6.4, -15.266], [-4.457, 10.288, -15.225], [-3.046, 8.159, -14.888], [-1.147, 2.047, -14.797], [1.016, 6.113, -14.786], [-5.149, 4.035, -14.782], [-7.56, 4.345, -14.74], [-3.539, 2.26, -14.516], [-1.395, 6.337, -14.473], [-5.42, 8.361, -14.269], [-5.557, 5.62, -13.093], [-0.394, 4.596, -12.909], [-3.449, 6.766, -12.848], [-0.052, 8.424, -12.829], [-3.955, 3.669, -12.513], [3.992, 8.032, -12.494], [1.82, 4.152, -11.795], [1.909, 8.009, -11.318], [-1.966, 8.016, -11.302], [-1.996, 3.981, -11.166], [-6.05, 3.948, -11.135], [-6.02, 6.184, -10.129], [1.99, 5.948, -10.026], [-1.947, 6.044, -9.837], [-1.976, 1.944, -9.844], [-2.043, 9.914, -9.79], [-4.054, 6.096, -8.594], [0.076, 2.033, -8.552], [-4.087, 10.024, -8.511], [0.064, 5.992, -8.485], [0.007, 10.024, -8.472], [-4.04, 4.069, -7.131], [-8.008, 4.036, -7.118], [-4.036, 8.025, -7.076], [-0.002, 3.997, -7.07], [0.029, 8.012, -7.056], [-6.02, 4.015, -5.677], [2.001, 4.01, -5.648], [2.041, 8.034, -5.664], [-2.028, 4.022, -5.686], [-2.009, 8.024, -5.673], [-2.007, 10.037, -4.256], [-6.022, 6.022, -4.256], [2.007, 6.022, -4.256], [-2.007, 2.007, -4.256], [-2.007, 6.022, -4.256], [0.0, 10.037, -2.844], [-4.015, 6.022, -2.844], [-4.015, 10.037, -2.844], [0.0, 2.007, -2.844], [0.0, 6.022, -2.844], [-4.015, 4.015, -1.422], [-4.015, 8.029, -1.422], [0.0, 0.0, -1.422], [0.0, 4.015, -1.422], [0.0, 8.029, -1.422], [-6.022, 4.015, 0.0], [2.007, 4.015, 0.0], [2.007, 8.029, 0.0], [-2.007, 4.015, 0.0], [-2.007, 8.029, 0.0], [-2.007, 10.037, 1.411], [-6.022, 6.022, 1.411], [2.007, 6.022, 1.411], [-2.007, 2.007, 1.411], [-2.007, 6.022, 1.411], [0.0, 10.037, 2.822], [-4.015, 6.022, 2.822], [-4.015, 10.037, 2.822], [0.0, 2.007, 2.822], [0.0, 6.022, 2.822], [-4.015, 4.015, 4.245], [-4.015, 8.029, 4.245], [0.0, 0.0, 4.245], [0.0, 4.015, 4.245], [0.0, 8.029, 4.245], [-6.034, 4.037, 5.664], [2.018, 4.063, 5.69], [2.046, 8.061, 5.719], [-2.016, 3.95, 5.675], [-2.021, 7.977, 5.654], [-2.022, 10.014, 6.996], [-2.08, 5.945, 7.042], [-6.02, 6.057, 7.061], [1.964, 6.071, 7.127], [-1.945, 2.009, 7.189], [-0.104, 6.016, 8.449], [-0.07, 9.917, 8.446], [-4.061, 5.951, 8.52], [-3.964, 9.998, 8.531], [0.117, 2.166, 8.637], [-4.247, 3.874, 9.866], [-7.686, 4.106, 9.921], [-3.765, 7.942, 9.958], [-0.603, 7.939, 9.967], [0.602, 4.264, 10.019], [-2.168, 10.182, 10.562], [1.844, 7.754, 10.859], [-2.224, 7.456, 11.878], [1.668, 5.315, 11.981], [-0.359, 1.253, 12.084], [-4.244, 3.427, 12.202], [-6.677, 3.609, 12.302], [-4.704, 7.587, 12.313], [-0.7, 5.63, 12.339], [-2.711, 1.679, 12.379], [-3.221, 5.442, 12.734], [-1.276, 9.418, 12.781], [0.722, 3.316, 12.86], [2.79, 7.297, 13.157], [0.286, 7.62, 13.244], [-3.736, 9.575, 13.238], [-5.761, 5.611, 13.243], [-1.654, 3.629, 13.254], [-3.669, 7.046, 14.536], [0.33, 5.077, 14.592], [-5.747, 3.064, 14.614], [-1.736, 1.079, 14.646], [-3.397, 2.94, 14.81], [-7.398, 4.926, 14.855], [-1.34, 6.922, 14.848], [-5.355, 8.9, 14.854], [1.245, 7.142, 15.556], [-0.737, 3.145, 15.533], [-2.748, 9.129, 15.511], [-4.746, 5.131, 15.495], [-2.274, 4.922, 15.81], [-0.278, 8.938, 15.82], [-6.277, 6.922, 15.81], [-4.294, 10.925, 15.808], [1.732, 5.424, 17.146], [-0.275, 1.411, 17.158], [-2.293, 7.43, 17.149], [-4.299, 3.432, 17.157], [-0.616, 5.578, 17.412], [-2.625, 1.575, 17.408], [-4.632, 7.586, 17.422], [-6.638, 3.573, 17.406], [0.77, 3.349, 18.094], [2.787, 7.355, 18.106], [-3.241, 5.356, 18.119], [-1.237, 9.367, 18.085], [0.296, 7.582, 18.357], [-1.71, 3.576, 18.357], [-3.718, 9.59, 18.353], [-5.732, 5.582, 18.377], [0.323, 5.057, 19.7], [-1.705, 1.052, 19.694], [-3.7, 7.115, 19.708], [-5.715, 3.033, 19.701], [-1.34, 6.94, 19.981], [-3.36, 2.884, 19.976], [-5.364, 8.914, 20.008], [-7.381, 4.924, 19.97]]}, "structure_relaxed_in_r2scan": {"lattice_angstrom": [[4.015, 8.029, 0.0], [-8.029, 4.015, 0.0], [-2.215, 3.313, 37.952]], "species": ["Si", "Si", "Si", "Si", "Rh", "Rh", "Rh", "Rh", "Rh", "Rh", "Rh", "Rh", "Si", "Si", "Si", "Si", "Si", "Si", "Si", "Si", "Rh", "Rh", "Rh", "Rh", "Rh", "Ga", "Ga", "Ga", "Ga", "Ga", "As", "As", "As", "As", "As", "Al", "Al", "Al", "Al", "Al", "As", "As", "As", "As", "As", "Ga", "Ga", "Ga", "Ga", "Ga", "As", "As", "As", "As", "As", "Al", "Al", "Al", "Al", "Al", "As", "As", "As", "As", "As", "Ga", "Ga", "Ga", "Ga", "Ga", "As", "As", "As", "As", "As", "Al", "Al", "Al", "Al", "Al", "As", "As", "As", "As", "As", "Ga", "Ga", "Ga", "Ga", "Ga", "As", "As", "As", "As", "As", "Al", "Al", "Al", "Al", "Al", "As", "As", "As", "As", "As", "Ga", "Ga", "Ga", "Ga", "Ga", "Rh", "As", "Rh", "Rh", "Rh", "Rh", "Si", "Si", "Si", "Si", "Si", "Si", "Si", "Si", "Rh", "Rh", "Rh", "Rh", "Rh", "Rh", "Rh", "Rh", "Si", "Si", "Si", "Si", "Si", "Si", "Si", "Si", "Rh", "Rh", "Rh", "Rh", "Rh", "Rh", "Rh", "Rh", "Si", "Si", "Si", "Si", "Si", "Si", "Si", "Si", "Rh", "Rh", "Rh", "Rh", "Rh", "Rh", "Rh", "Rh", "Si", "Si", "Si", "Si"], "cartesian_positions_angstrom": [[-4.553, 7.834, -17.297], [-2.576, 1.866, -17.31], [-0.536, 5.849, -17.234], [-6.626, 3.899, -17.26], [-0.128, 1.677, -17.116], [-2.103, 7.619, -17.075], [1.939, 5.571, -16.997], [-4.109, 3.628, -17.027], [1.915, 8.12, -15.801], [-2.101, 10.132, -15.771], [-4.102, 6.129, -15.648], [-0.083, 4.089, -15.57], [-0.427, 8.307, -15.426], [-2.447, 4.276, -15.331], [-6.45, 6.388, -15.275], [-4.449, 10.281, -15.205], [-3.043, 8.161, -14.854], [-1.156, 2.046, -14.777], [1.014, 6.12, -14.78], [-5.16, 4.043, -14.773], [-7.576, 4.36, -14.757], [-3.532, 2.264, -14.528], [-1.378, 6.316, -14.506], [-5.426, 8.344, -14.276], [-5.569, 5.619, -13.08], [-0.368, 4.67, -12.888], [-3.475, 6.831, -12.833], [-0.052, 8.442, -12.823], [-3.949, 3.672, -12.529], [4.028, 8.073, -12.489], [1.818, 4.126, -11.784], [1.922, 8.013, -11.331], [-1.965, 8.03, -11.282], [-2.002, 3.982, -11.178], [-6.028, 3.959, -11.114], [-6.02, 6.183, -10.111], [2.002, 5.944, -10.044], [-1.945, 6.044, -9.845], [-1.976, 1.943, -9.854], [-2.029, 9.923, -9.776], [-4.048, 6.089, -8.575], [0.069, 2.026, -8.533], [-4.084, 10.029, -8.503], [0.072, 5.987, -8.488], [0.02, 10.019, -8.458], [-4.034, 4.06, -7.127], [-8.014, 4.032, -7.112], [-4.027, 8.026, -7.079], [-0.0, 3.999, -7.075], [0.034, 8.003, -7.063], [-6.019, 4.014, -5.675], [2.004, 4.01, -5.651], [2.038, 8.034, -5.659], [-2.025, 4.023, -5.68], [-2.003, 8.024, -5.672], [-2.007, 10.037, -4.256], [-6.022, 6.022, -4.256], [2.007, 6.022, -4.256], [-2.007, 2.007, -4.256], [-2.007, 6.022, -4.256], [0.0, 10.037, -2.844], [-4.015, 6.022, -2.844], [-4.015, 10.037, -2.844], [0.0, 2.007, -2.844], [0.0, 6.022, -2.844], [-4.015, 4.015, -1.422], [-4.015, 8.029, -1.422], [0.0, 0.0, -1.422], [0.0, 4.015, -1.422], [0.0, 8.029, -1.422], [-6.022, 4.015, 0.0], [2.007, 4.015, 0.0], [2.007, 8.029, 0.0], [-2.007, 4.015, 0.0], [-2.007, 8.029, 0.0], [-2.007, 10.037, 1.411], [-6.022, 6.022, 1.411], [2.007, 6.022, 1.411], [-2.007, 2.007, 1.411], [-2.007, 6.022, 1.411], [0.0, 10.037, 2.822], [-4.015, 6.022, 2.822], [-4.015, 10.037, 2.822], [0.0, 2.007, 2.822], [0.0, 6.022, 2.822], [-4.015, 4.015, 4.245], [-4.015, 8.029, 4.245], [0.0, 0.0, 4.245], [0.0, 4.015, 4.245], [0.0, 8.029, 4.245], [-6.034, 4.04, 5.656], [2.02, 4.072, 5.684], [2.047, 8.06, 5.692], [-2.011, 3.957, 5.669], [-2.022, 7.982, 5.647], [-2.004, 10.019, 6.997], [-2.081, 5.953, 7.054], [-6.011, 6.065, 7.064], [1.979, 6.087, 7.132], [-1.924, 2.002, 7.166], [-0.091, 6.071, 8.445], [-0.022, 9.922, 8.402], [-4.061, 5.944, 8.529], [-3.947, 10.009, 8.524], [0.119, 2.183, 8.62], [-4.329, 3.838, 9.854], [-7.668, 4.148, 9.942], [-3.759, 7.968, 9.943], [-0.594, 7.994, 9.977], [0.638, 4.287, 9.956], [-2.202, 10.216, 10.578], [1.869, 7.779, 10.84], [-2.247, 7.448, 11.868], [1.66, 5.266, 11.934], [-0.356, 1.235, 12.138], [-4.257, 3.408, 12.206], [-6.699, 3.595, 12.335], [-4.713, 7.569, 12.328], [-0.722, 5.599, 12.327], [-2.723, 1.646, 12.368], [-3.222, 5.423, 12.745], [-1.291, 9.398, 12.793], [0.722, 3.306, 12.904], [2.74, 7.276, 13.194], [0.254, 7.593, 13.257], [-3.758, 9.561, 13.233], [-5.749, 5.586, 13.25], [-1.668, 3.597, 13.282], [-3.687, 7.062, 14.546], [0.318, 5.077, 14.588], [-5.762, 3.082, 14.606], [-1.768, 1.093, 14.668], [-3.419, 2.929, 14.833], [-7.426, 4.937, 14.854], [-1.358, 6.911, 14.859], [-5.372, 8.894, 14.872], [1.22, 7.145, 15.581], [-0.744, 3.154, 15.563], [-2.767, 9.143, 15.517], [-4.752, 5.139, 15.523], [-2.294, 4.929, 15.8], [-0.312, 8.94, 15.82], [-6.3, 6.916, 15.809], [-4.318, 10.934, 15.78], [1.736, 5.403, 17.164], [-0.261, 1.382, 17.176], [-2.287, 7.414, 17.154], [-4.285, 3.406, 17.172], [-0.615, 5.581, 17.409], [-2.614, 1.572, 17.386], [-4.624, 7.592, 17.42], [-6.633, 3.574, 17.386], [0.774, 3.336, 18.117], [2.786, 7.345, 18.118], [-3.236, 5.342, 18.145], [-1.239, 9.354, 18.102], [0.312, 7.581, 18.337], [-1.68, 3.572, 18.325], [-3.697, 9.598, 18.337], [-5.704, 5.583, 18.352], [0.302, 5.082, 19.705], [-1.734, 1.064, 19.697], [-3.721, 7.134, 19.717], [-5.734, 3.05, 19.702], [-1.363, 6.954, 19.964], [-3.376, 2.884, 19.945], [-5.38, 8.93, 19.99], [-7.405, 4.923, 19.939]]}}], "notes_on_the_results": {"notes": ["the search could add or remove atoms at the chemical potentials given, as if from a reservoir, and the interface energy includes what that gained; had the two crystals been their only source, with pure elements left over or the alloy's proportions shifted, the same cells would give 1.93 J/m², or less if those elements reacted in turn", "along (001) this ordered alloy is a stack of pure planes, and the search tried only three of each face's four endings, so which parent compound's layer meets the contact, and a surplus of up to a plane, may come from that limit or from only a slight preference"]}, "run_times": ["structure search with the learned potential PET-MAD, 4 runs (168 to 211 atoms): 961 to 2,472 s each on 16 vCPUs (AMD EPYC).", "r²SCAN relaxation in our DFT code, 4 runs (168 to 211 atoms): 184 to 678 s each on 16 vCPUs (AMD EPYC).", "r²SCAN single point in our DFT code (201 atoms): 206 s on 60 vCPUs (AMD EPYC).", "r²SCAN single point in our DFT code, 3 runs (168 to 211 atoms): 125 to 558 s each on 60 vCPUs (AMD EPYC, Intel Xeon)."]}